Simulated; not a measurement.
{"material": "amorphous B₆₆Al₂₄Ba₁₀ oxide", "family": "silicate glasses and oxynitrides", "design": {"base": "B", "second": "Ba", "second_percent": 10, "third": "Al", "third_percent": 24, "fourth": null, "fourth_percent": 0, "nitrogen": 0}, "nominal_atomic_percent": {"Al": 9.8, "B": 26.94, "Ba": 4.08, "O": 59.18}, "method": "The learned potential PET-MAD-S 1.6 cooled 6 melts of about 100 atoms (starting temperature 2900 to 4000 K) at 80 to 110 K/ps, with its pressure corrected to DFT's, to 45% of their starting temperature, and then to 300 K in a few ps. r²SCAN+rVV10 then relaxed each glass's atoms and volume at 0 K. Springs kept the hot anions from pairing. So fast a quench leaves more disorder than a real glass has, and the composition may really crystallise or unmix. VASP then calculated the cells in r²SCAN+rVV10 at one k-point, without spin. A cell counts as relaxed if no force is over 0.15 eV/Å. A learned potential proposes how the ions follow a strain or a field, and directions in which it slides are pinned. That can leave one cell's modulus a fifth too high. The moduli are Voigt's averages, an upper bound. Neighbours are counted within 1.32 times the cation's usual distance to its three nearest anions, and their means are over the cations. The mean bond length averages each kind of bond's median. The formation energy is from the elements' crystals and molecules, whose runs had their own cutoff and k-meshes, with no correction. The electrons' responses are plain r²SCAN's. The spectrum is of independent electrons on a finer mesh, with the empty bands raised by HSE06's shift. Tauc's line is fitted where α is 30,000 to 200,000 per cm, and no gap is given where it ends well below the cells' lowest transitions. The index is at 633 nm, from ε∞ in a finite field, with that spectrum's dispersion.", "check_against_measurements": {"summary": "Against measurements on dense films and bulk glasses of oxides and oxynitrides, this method's mean error, and its root-mean-square error in a change, were: density 1% low and 5% (45 cases); Young's modulus 18% low and 21% (29 cases); index 1% high and 3% (34 cases); dielectric constant κ 3% low and 37% (76 cases); Tauc gap 13% low and 23% (31 cases, and 1 with no value). Over amorphous materials of all sorts, they were 1% high and 2% for 50 bond lengths, and 1% high and 13% for 53 coordination numbers. No formation energy or thermal conductivity was compared.", "properties": {"density": {"bar": "met", "least_change_taken_as_resolved": "12%"}, "Young's modulus": {"bar": "missed, with an error in a change of 21% (23% among films), against a bar of 11% and 64% for predicting no change", "least_change_taken_as_resolved": "26%"}, "refractive index": {"bar": "missed, with an error in a change of 4.1% among films, against a bar of 3.5% and 19% for predicting no change", "least_change_taken_as_resolved": "7%"}, "dielectric constant κ": {"bar": "missed, with an error in a change of 37% (45% among films), against a bar of 15% and 90% for predicting no change", "least_change_taken_as_resolved": "57%"}, "Tauc gap": {"bar": "missed, with an error in a change of 23%, against a bar of 9% and 39% for predicting no change", "least_change_taken_as_resolved": "26%"}, "mean bond length": {"bar": "missed, with an error in a change of 2.7% among films, against a bar of 2% and 22% for predicting no change", "least_change_taken_as_resolved": "4%"}, "mean coordination number": {"bar": "missed, with an error in a change of 13% (15% among films), against a bar of 10% and 69% for predicting no change", "least_change_taken_as_resolved": "17%"}}}, "density_g_per_cm3": {"mean": 2.743, "standard_error": 0.039, "cells": 6}, "youngs_modulus_gpa": {"mean": 49.003, "standard_error": 6.732, "cells": 4}, "refractive_index": {"mean": 1.561, "standard_error": 0.01, "cells": 4}, "static_dielectric_constant": {"mean": 5.93, "standard_error": 0.292, "cells": 4}, "tauc_gap_ev": {"mean": 6.927, "standard_error": 0.134, "cells": 4}, "mean_coordination": {"mean": 4.0, "standard_error": 0.058, "cells": 6}, "mean_bond_length_angstrom": {"mean": 1.822, "standard_error": 0.011, "cells": 6}, "formation_energy_ev_per_atom": {"mean": -2.789, "standard_error": 0.006, "cells": 6}, "reuss_lower_bound_on_youngs_modulus_gpa": 36.288, "neighbours": {"Al": {"O": {"number": 4.39, "median_distance_angstrom": 1.78}}, "B": {"O": {"number": 3.093, "median_distance_angstrom": 1.378}}, "Ba": {"O": {"number": 9.125, "median_distance_angstrom": 2.878}}, "O": {"Al": {"number": 0.732, "median_distance_angstrom": 1.78}, "B": {"number": 1.407, "median_distance_angstrom": 1.378}, "Ba": {"number": 0.619, "median_distance_angstrom": 2.878}}}, "spectrum": {"note": "Near and below the gap it includes the defect states that so fast a quench leaves.", "photon_energy_ev": [5.9, 6.4, 6.9, 7.4, 7.9, 8.4, 8.9, 9.4, 9.9], "epsilon_2": [0.001, 0.004, 0.028, 0.097, 0.247, 0.522, 0.978, 1.614, 2.134]}, "notes_on_the_results": {"remarks": ["Cell 5 gave no elastic constants. They came out unstable, which this method's noise can cause.", "Cell 6 gave no elastic constants. They came out unstable, which this method's noise can cause.", "HSE06's highest filled and lowest empty levels at Γ, which may be a defect's, lie 6.34, 6.24, 6.68, 5.96 eV apart in the cells. It puts the six levels on each side of the gap 1.14 eV further apart, on average, than r²SCAN does.", "Tauc's line is fitted to the cells' mean r²SCAN spectrum of independent electrons, raised by that much, where α is 30,000 to 200,000 cm⁻¹. α first reaches 10,000 cm⁻¹ at 7.15 eV and 100,000 cm⁻¹ at 8.30 eV.", "The cells' own indices are 1.587, 1.561, 1.557, 1.541, and those cells' mean density is 2.740 g/cm³."]}, "run_times": ["melt and quench on the learned potential PET-MAD-S 1.6 (with VASP's single points, to correct its pressure), 6 runs (98 to 103 atoms): 6,654 to 9,600 s each on 4 vCPUs (AMD EPYC).", "r²SCAN+rVV10 relaxation in VASP, 6 runs (98 to 103 atoms): 292 to 955 s each on 16 vCPUs (AMD EPYC, Intel Xeon).", "r²SCAN response to a field in VASP, 4 runs (98 to 103 atoms): 756 to 1,403 s each on 16 vCPUs (AMD EPYC, Intel Xeon).", "r²SCAN+rVV10 force constants in VASP, 4 runs (98 to 103 atoms): 419 to 661 s each on 16 vCPUs (AMD EPYC, Intel Xeon).", "r²SCAN+rVV10 elastic constants in VASP, 4 runs (98 to 103 atoms): 657 to 925 s each on 16 vCPUs (AMD EPYC, Intel Xeon).", "HSE06 levels in VASP, 4 runs (98 to 103 atoms): 103 to 179 s each on 16 vCPUs (AMD EPYC, Intel Xeon).", "r²SCAN optical spectrum in VASP, 4 runs (98 to 103 atoms): 346 to 581 s each on 16 vCPUs (AMD EPYC, Intel Xeon).", "r²SCAN+rVV10 elastic constants in VASP, with no result, 2 runs: 864 to 2,268 s each on 16 vCPUs (AMD EPYC)."]}